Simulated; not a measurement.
{"formula": "TiGeVO6", "space_group": "P4_2nm", "property": "band gap and magnetic moments under pressure", "method": {"name": "r²SCAN+U (U = 1.4 eV on Ti and 1 eV on V), from cells of slightly less and more volume with the shape and atoms relaxed, at 0 K", "program": "dft", "known_error": "In our tests of r²SCAN on nine mostly stiff crystals without moments, the gap's dE/d ln V was on average 1.0 eV from the measured one and its dE/dP 7 meV per GPa, though a soft crystal's error per GPa can be many times that, and those tests say nothing of a magnet's slopes."}, "notes": ["The remaining notes are on the crystal's structure and ground state.", "r²SCAN+U can choose the wrong magnetic order, or give one to a crystal that really has none.", "A U can give moments to a compound with one d electron that really has none, as it does the metal SrVO₃, and VO₂, whose ions really pair."], "caution": "Some of these results are doubtful; see the notes after them.", "structure": {"cell": {"a": 4.486, "c": 8.824}, "sites": [["Ti", "2a", 0, 0, 0], ["Ge", "2a", 0, 0, 0.3387], ["V", "2a", 0, 0, 0.6708], ["O", "4c", 0.1911, 0.1911, 0.5029], ["O", "4c", 0.1986, 0.1986, 0.1783], ["O", "4c", 0.2018, 0.2018, 0.8404]], "relaxed_in": "r²SCAN+U (U = 1.4 eV on Ti and 1 eV on V)", "starting_structure": "a calculated one from the Alexandria database"}, "values": {"gap_slope_with_pressure_meV_per_GPa": 0.5, "gap_slope_with_log_volume_eV": -0.12, "least_direct_gap_slope_with_log_volume_eV": -0.12, "log_moment_slope_with_log_volume": 0.55, "hydrostatic_bulk_modulus_GPa": 247}, "ground_state": {"method": "r²SCAN+U", "program": "dft", "energy_above_hull_meV_per_atom": 16, "band_gap_eV": 1.61, "magnetic_order": "antiferromagnetic"}, "notes_on_the_results": {"notes": ["With 2% less and more volume (steps of 0.02 in ln V), and the shape and atoms relaxed, in the same magnetic order, the pressure changes by +5.18 and −4.68 GPa, which is a bulk modulus of 247 GPa. Each 1% of volume changes a by 0.39% and c by 0.23%.", "The r²SCAN+U gap changes by +2 meV when squeezed and by −3 meV when stretched, so dE/d ln V is −0.12 eV and dE/dP is 0.5 meV per GPa.", "The gap stays direct, so the least direct gap has nearly the same slope.", "The integral of the spin density's size, which is 0.14 μB per atom, changes by −1.07% when squeezed and by +1.15% when stretched, so d ln m/d ln V is 0.55.", "Its elastic constants give a hydrostatic bulk modulus of 227 GPa instead, so the modulus and any slopes are rough.", "A slope of under 1 eV in the volume is within the method's error, so even its sign is unsure."]}, "run_times": {"this_property": ["r²SCAN+U relaxation in a fixed cell, 5 runs (18 atoms, 216 k-points, spin-polarised): from 28 s (2 steps) to 49 s (5 steps) on 16 vCPUs (AMD EPYC), summing to 3.4 min.", "r²SCAN+U single point with band energies, 3 runs (18 atoms, 216 k-points, bands at 43 k-points, spin-polarised): 21 to 27 s each on 16 vCPUs (AMD EPYC), summing to 72 s.", "Together these used 74 vCPU-minutes."]}}